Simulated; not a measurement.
{"formula": "CrPd12Ga3", "space_group": "P4/mmm", "property": "magnetic ground state among collinear orders", "method": {"name": "r²SCAN", "program": "dft", "known_error": "On metals of V to Ni other than oxides and halides in our tests, it told rightly whether a magnet has a net moment or is an antiferromagnet in 82 of 96, made strong magnets' net moments 14% too large on average, and gave moments to 13 of 22 that have no magnetic order. Its competing phases and elements may have used any of our builds. Put on one zero, their energies agreed within 0.13 meV per atom in nine of ten, but about one magnetic run in fifty ended in another state."}, "notes": ["The moments are spins alone, and a site's is that within a sphere whose radius is about 0.4 of its atom's shortest bond.", "r²SCAN puts the magnetic metals Cr, Fe and Co too low in energy beside many of their compounds, so one that has been made can seem unstable, most of all where that element is among its competing phases.", "Plain r²SCAN's moments in the antiferromagnetic metals that we tested were about right where the measured ones are large, but 1 to 2 μB too high where those are about 2 μB or less. Plain r²SCAN also gives moments, small or large, to many metals that have no magnetic order."], "caution": "Some of these results are doubtful; see the notes after them.", "structure": {"cell": {"a": 3.896, "c": 15.46}, "sites": [["Cr", "1a", 0, 0, 0], ["Pd", "1c", 0.5, 0.5, 0], ["Pd", "1d", 0.5, 0.5, 0.5], ["Pd", "2h", 0.5, 0.5, 0.2491], ["Pd", "4i", 0, 0.5, 0.1252], ["Pd", "4i", 0, 0.5, 0.3747], ["Ga", "1b", 0, 0, 0.5], ["Ga", "2g", 0, 0, 0.2532]], "relaxed_in": "r²SCAN", "starting_structure": "a calculated one from the Alexandria database"}, "values": {"magnetic_order": "antiferromagnetic", "kind_of_order_is_decided_in_this_method": true, "net_moment_μB_per_formula_unit": 0.0, "site_moments_μB": {"Cr": [3.3, -3.3]}, "list_of_orders": [{"order": "the ground state's order (spins opposed in all of the Cr–Cr pairs at 3.89 Å and all at 15.47 Å)", "energy_meV_per_magnetic_atom": -109}, {"order": "spins opposed in all of the Cr–Cr pairs at 3.89 Å and none at 15.47 Å", "energy_meV_per_magnetic_atom": -108}, {"order": "spins opposed in half of the Cr–Cr pairs at 3.89 Å and all at 15.47 Å", "energy_meV_per_magnetic_atom": -46}, {"order": "spins opposed in half of the Cr–Cr pairs at 3.89 Å and none at 15.47 Å", "energy_meV_per_magnetic_atom": -46}, {"order": "parallel spins", "energy_meV_per_magnetic_atom": 0}]}, "ground_state": {"method": "r²SCAN", "program": "dft", "energy_above_hull_meV_per_atom": 40}, "notes_on_the_results": {"notes": ["By their coarse meshes of k-points, the list's energies can be several meV off.", "Spins are opposed in all of the Cr–Cr pairs at 3.90 Å and in none at 5.51 Å. The spins form alternating (111) layers, 2.7 Å apart.", "This is the lowest state found from six collinear starts. The list's distances and energies, per Cr, are from rougher runs with fewer k-points, on the structure relaxed from parallel spins. With the two compared states relaxed and with the full k-points, this state lies 105 meV per Cr below parallel spins. The list leaves out further states, from −4.6 up."]}}